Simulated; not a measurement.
{"material": "amorphous Ga₃₁In₂₉Sn₂₁Zn₁₉ oxide", "family": "amorphous oxide semiconductors", "design": {"base": "In", "second": "Ga", "second_percent": 31, "third": "Zn", "third_percent": 19, "fourth": "Sn", "fourth_percent": 21}, "nominal_atomic_percent": {"Ga": 12.35, "In": 11.55, "O": 60.16, "Sn": 8.37, "Zn": 7.57}, "method": "One cell of this glass, which learned potentials quenched from the melt and DFT then relaxed. One cell's values scatter about the glass's. Springs kept the hot anions from pairing. So fast a quench leaves more disorder than a real glass has, and the composition may really crystallise or unmix. VASP then calculated the cells in r²SCAN+rVV10 at one k-point, without spin. A cell counts as relaxed if no force is over 0.15 eV/Å. A learned potential proposes how the ions follow a strain or a field, and directions in which it slides are pinned. That can leave one cell's modulus a fifth too high. The moduli are Voigt's averages, an upper bound. Neighbours are counted within 1.32 times the cation's usual distance to its three nearest anions, and their means are over the cations. The mean bond length averages each kind of bond's median. The formation energy is from the elements' crystals and molecules, whose runs had their own cutoff and k-meshes, with no correction. The electrons' responses are plain r²SCAN's. The spectrum is of independent electrons on a finer mesh, with the empty bands raised by HSE06's shift. Tauc's line is fitted where α is 30,000 to 200,000 per cm, and no gap is given where it ends well below the cells' lowest transitions. The index is at 633 nm, from ε∞ in a finite field, with that spectrum's dispersion.", "check_against_measurements": {"summary": "Against measurements on dense films and bulk glasses of oxides and oxynitrides, this method's mean error, and its root-mean-square error in a change, were: density 1% low and 5% (45 cases); Young's modulus 18% low and 21% (29 cases); index 1% high and 3% (34 cases); dielectric constant κ 3% low and 37% (76 cases); Tauc gap 13% low and 23% (31 cases, and 1 with no value). Over amorphous materials of all sorts, they were 1% high and 2% for 50 bond lengths, and 1% high and 13% for 53 coordination numbers. No formation energy or thermal conductivity was compared.", "properties": {"density": {"bar": "met", "least_change_taken_as_resolved": "12%"}, "Young's modulus": {"bar": "missed, with an error in a change of 21% (23% among films), against a bar of 11% and 64% for predicting no change", "least_change_taken_as_resolved": "26%"}, "refractive index": {"bar": "missed, with an error in a change of 4.1% among films, against a bar of 3.5% and 19% for predicting no change", "least_change_taken_as_resolved": "7%"}, "dielectric constant κ": {"bar": "missed, with an error in a change of 37% (45% among films), against a bar of 15% and 90% for predicting no change", "least_change_taken_as_resolved": "57%"}, "mean bond length": {"bar": "missed, with an error in a change of 2.7% among films, against a bar of 2% and 22% for predicting no change", "least_change_taken_as_resolved": "4%"}, "mean coordination number": {"bar": "missed, with an error in a change of 13% (15% among films), against a bar of 10% and 69% for predicting no change", "least_change_taken_as_resolved": "17%"}}}, "atoms_in_the_cell": {"Ga": 12, "In": 12, "O": 60, "Sn": 8, "Zn": 8}, "density_g_per_cm3": 6.092, "youngs_modulus_gpa": 111.146, "mean_coordination": 5.075, "mean_bond_length_angstrom": 2.036, "formation_energy_ev_per_atom": -1.81, "bulk_modulus_gpa": 94.869, "shear_modulus_gpa": 42.593, "failures": [], "structure_from_the_learned_potential": {"cubic_cell_side_angstrom": 10.851, "positions_angstrom": {"Ga": [[3.293, 5.94, 8.384], [2.164, 9.068, 7.474], [6.399, 2.863, 1.386], [2.039, 0.173, 10.23], [9.976, 2.56, 1.815], [8.698, 5.173, 1.744], [6.748, 8.627, 1.592], [10.231, 10.329, 8.763], [5.733, 10.712, 7.466], [1.049, 2.438, 4.682], [4.828, 0.211, 1.012], [1.701, 3.628, 7.897]], "In": [[8.979, 4.394, 4.838], [9.241, 6.983, 7.324], [4.261, 5.799, 1.194], [1.411, 8.262, 1.96], [6.141, 6.64, 3.786], [6.261, 9.909, 4.338], [5.827, 4.489, 6.465], [4.519, 2.653, 9.59], [7.313, 9.037, 9.361], [9.388, 7.636, 3.989], [9.882, 10.19, 1.003], [1.415, 6.091, 5.392]], "O": [[4.55, 5.276, 3.323], [0.748, 0.56, 4.338], [10.105, 5.98, 5.585], [5.861, 9.037, 10.813], [6.858, 6.252, 5.752], [1.796, 8.066, 5.961], [8.143, 3.397, 1.501], [9.852, 0.281, 7.198], [8.359, 8.71, 0.513], [7.99, 6.02, 0.163], [5.859, 10.204, 2.272], [9.383, 8.452, 5.886], [0.272, 8.563, 0.193], [5.66, 4.031, 8.453], [10.373, 9.122, 2.896], [2.536, 1.868, 9.811], [1.847, 5.347, 7.24], [8.024, 3.55, 9.521], [6.822, 9.365, 6.479], [5.513, 4.183, 0.367], [4.948, 8.222, 4.913], [4.404, 3.275, 5.637], [2.725, 7.754, 8.712], [5.751, 2.627, 3.098], [2.672, 4.381, 1.463], [4.478, 6.141, 6.968], [0.073, 3.118, 8.484], [0.956, 2.465, 2.619], [0.01, 3.615, 0.501], [5.475, 0.622, 5.603], [1.181, 6.611, 3.319], [9.983, 4.143, 2.976], [5.136, 8.979, 8.278], [7.173, 0.138, 8.593], [1.924, 4.209, 4.255], [5.924, 1.535, 0.11], [8.023, 0.326, 4.624], [1.879, 2.311, 6.577], [7.203, 6.927, 8.372], [3.636, 10.212, 10.61], [10.314, 6.124, 1.337], [9.484, 0.477, 10.105], [1.074, 0.096, 0.951], [10.017, 6.003, 9.025], [2.929, 4.252, 9.221], [10.26, 2.863, 5.391], [3.021, 1.687, 4.221], [9.275, 0.94, 2.159], [7.466, 8.437, 3.398], [5.855, 7.019, 1.787], [3.042, 7.478, 0.81], [1.249, 10.165, 8.743], [3.572, 1.397, 1.658], [7.399, 3.407, 5.651], [9.36, 8.641, 8.838], [8.167, 5.873, 3.392], [4.782, 6.353, 9.85], [3.176, 10.251, 6.424], [4.591, 1.274, 7.978], [2.65, 9.589, 3.034]], "Sn": [[2.012, 0.635, 2.68], [9.723, 7.242, 10.573], [3.628, 1.388, 6.195], [6.679, 5.187, 9.726], [5.773, 7.649, 6.812], [3.921, 3.438, 3.664], [0.937, 4.794, 2.389], [4.107, 8.313, 10.112]], "Zn": [[3.079, 9.023, 4.809], [10.237, 2.076, 7.094], [7.883, 1.625, 9.606], [9.812, 0.127, 3.876], [1.854, 3.236, 0.051], [8.6, 10.162, 6.218], [6.82, 1.89, 4.658], [9.853, 4.119, 9.693]]}}, "structure_relaxed_by_dft": {"cubic_cell_side_angstrom": 10.82, "positions_angstrom": {"Ga": [[3.274, 5.912, 8.377], [2.151, 9.036, 7.439], [6.387, 2.836, 1.383], [2.001, 0.181, 10.179], [9.957, 2.55, 1.805], [8.672, 5.16, 1.736], [6.734, 8.615, 1.595], [10.186, 10.302, 8.726], [5.717, 10.695, 7.442], [1.041, 2.416, 4.668], [4.833, 0.18, 0.968], [1.706, 3.571, 7.94]], "In": [[8.942, 4.376, 4.83], [9.194, 6.958, 7.286], [4.259, 5.779, 1.198], [1.398, 8.23, 1.945], [6.132, 6.628, 3.783], [6.246, 9.881, 4.33], [5.792, 4.479, 6.44], [4.513, 2.641, 9.573], [7.281, 9.031, 9.336], [9.387, 7.603, 3.967], [9.848, 10.166, 1.003], [1.423, 6.043, 5.398]], "O": [[4.542, 5.285, 3.345], [0.766, 0.53, 4.316], [10.084, 5.943, 5.576], [5.822, 9.071, 10.795], [6.866, 6.241, 5.76], [1.793, 8.019, 5.932], [8.135, 3.375, 1.466], [9.843, 0.274, 7.149], [8.33, 8.694, 0.511], [7.976, 6.013, 0.156], [5.845, 10.193, 2.284], [9.364, 8.424, 5.856], [0.278, 8.551, 0.168], [5.614, 4.03, 8.426], [10.353, 9.096, 2.875], [2.51, 1.871, 9.737], [1.848, 5.282, 7.236], [7.998, 3.569, 9.473], [6.803, 9.332, 6.47], [5.502, 4.168, 0.371], [4.936, 8.191, 4.898], [4.367, 3.275, 5.61], [2.702, 7.724, 8.691], [5.734, 2.636, 3.096], [2.712, 4.326, 1.536], [4.447, 6.126, 6.942], [0.064, 3.071, 8.505], [0.958, 2.447, 2.603], [0.043, 3.654, 0.515], [5.461, 0.627, 5.584], [1.179, 6.599, 3.322], [9.956, 4.135, 2.975], [5.103, 8.959, 8.261], [7.163, 0.155, 8.564], [1.905, 4.194, 4.253], [5.936, 1.518, 0.086], [7.996, 0.323, 4.608], [1.855, 2.284, 6.568], [7.169, 6.908, 8.363], [3.588, 10.173, 10.572], [10.285, 6.148, 1.35], [9.455, 0.49, 10.079], [1.053, 0.119, 0.946], [10.015, 6.0, 8.984], [2.92, 4.255, 9.272], [10.204, 2.828, 5.354], [3.027, 1.678, 4.188], [9.227, 0.94, 2.16], [7.461, 8.411, 3.398], [5.843, 7.006, 1.774], [3.018, 7.434, 0.807], [1.233, 10.131, 8.698], [3.574, 1.395, 1.605], [7.371, 3.397, 5.661], [9.318, 8.614, 8.799], [8.129, 5.844, 3.387], [4.781, 6.348, 9.826], [3.163, 10.222, 6.387], [4.566, 1.28, 7.957], [2.672, 9.55, 2.988]], "Sn": [[2.029, 0.628, 2.659], [9.691, 7.232, 10.531], [3.614, 1.387, 6.166], [6.653, 5.183, 9.691], [5.745, 7.628, 6.797], [3.892, 3.444, 3.628], [0.935, 4.79, 2.386], [4.084, 8.287, 10.087]], "Zn": [[3.063, 8.991, 4.775], [10.229, 2.07, 7.069], [7.859, 1.641, 9.59], [9.787, 0.122, 3.876], [1.886, 3.207, 0.094], [8.572, 10.131, 6.202], [6.807, 1.89, 4.65], [9.831, 4.132, 9.668]]}}, "run_times": ["melt and quench on the learned potential PET-MAD-S 1.6 (with VASP's single points, to correct its pressure), 6 runs (100 to 101 atoms): 2,239 to 6,048 s each on 16 vCPUs (AMD EPYC, Intel Xeon).", "r²SCAN+rVV10 relaxation in VASP, 6 runs (100 to 101 atoms): 639 to 5,781 s each on 16 vCPUs (AMD EPYC, Intel Xeon).", "r²SCAN response to a field in VASP, 4 runs (100 to 101 atoms): 1,275 to 3,697 s each on 16 vCPUs (AMD EPYC, Intel Xeon).", "r²SCAN+rVV10 force constants in VASP, 4 runs (100 to 101 atoms): 1,377 to 1,892 s each on 16 vCPUs (AMD EPYC).", "r²SCAN+rVV10 elastic constants in VASP, 6 runs (100 to 101 atoms): 2,705 to 3,688 s each on 16 vCPUs (AMD EPYC).", "HSE06 levels in VASP, 4 runs (100 to 101 atoms): 284 to 360 s each on 16 vCPUs (AMD EPYC).", "r²SCAN optical spectrum in VASP, 4 runs (100 to 101 atoms): 1,256 to 2,042 s each on 16 vCPUs (AMD EPYC, Intel Xeon)."]}